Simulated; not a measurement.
{"formula": "Ca2AgNi2V3O12", "space_group": "I4_1/acd", "property": "band gap", "method": {"name": "HSE06, without phonons or spin–orbit coupling", "program": "dft", "known_error": "In our tests on 44 magnetic insulators of 3d metals, HSE06 missed the measured gap, mostly an edge of absorption, by 0.7 eV on average, and was usually too wide."}, "notes": ["Excitations within a partly filled d shell can absorb light far below this gap.", "Coordinates of k are in the reciprocal axes of the conventional cell.", "The remaining notes are on the crystal's structure and ground state.", "r²SCAN+U can choose the wrong magnetic order, or give one to a crystal that really has none."], "caution": "The crystal's structure or ground state is in some doubt; see the notes after the results.", "values": {"band_gap_eV": 3.56, "gap_type": "direct", "valence_top_at": "Γ", "conduction_bottom_at": "Γ", "least_direct_gap_eV": 3.56, "sizes_of_the_largest_moments_within_atomic_spheres_μB": {"Ni": 1.72}}, "structure": {"origin_choice": 2, "cell": {"a": 12.398, "c": 12.382}, "sites": [["Ag", "8b", 0, 0.25, 0.125], ["Ca", "16e", 0.1213, 0, 0.25], ["Ni", "16c", 0, 0, 0], ["V", "8a", 0, 0.25, 0.375], ["V", "16e", 0.3721, 0, 0.25], ["O", "32g", 0.0408, 0.0473, 0.6543], ["O", "32g", 0.0551, 0.1516, 0.9564], ["O", "32g", 0.1543, 0.0337, 0.4493]], "relaxed_in": "r²SCAN+U (U = 2.4 eV on Ni and 1 eV on V)", "starting_structure": "a calculated one from the Materials Project"}, "ground_state": {"method": "r²SCAN+U", "program": "dft", "energy_above_hull_meV_per_atom": 0, "band_gap_eV": 2.33, "magnetic_order": "antiferromagnetic", "kind_of_order_is_decided_in_this_method": false}, "notes_on_the_results": {"notes": ["The conduction bands are as low at the zone-boundary point k = (1, 0, 0), to within 0.01 eV.", "The remaining notes are on the crystal's structure and ground state.", "The magnetic order is undecided, since the lowest states are too close to rank with confidence.", "The gap depends on the order: in r²SCAN+U and on the same k-points, another state, with a net moment of 1.0 μB per formula unit, has a gap that is 0.08 eV narrower."]}, "run_times": {"this_property": ["HSE06 single point (80 atoms, 4 k-points, spin-polarised): 77 s on 32 vCPUs (AMD EPYC)."]}}